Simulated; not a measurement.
{"formula": "HfRhIr2", "space_group": "P4/mmm", "property": "electric field gradients and quadrupole couplings", "method": {"name": "r²SCAN", "program": "dft", "known_error": "These runs use's own PAW data, which differ from the ground state's."}, "notes": ["The gradients are for atoms at rest. Vzz is the tensor's principal value of largest size. A coupling is the size of eQVzz/h, for the isotope's tabulated quadrupole moment Q (Stone, IAEA, INDC(NDS)-0833, 2021).", "Spin–orbit coupling is left out, which can move the gradients at and beside Hf and Ir. In our tests it moved some heavy elements' by next to nothing, and Bi's in Bi₂Se₃ by over half."], "caution": "Some of these results are doubtful; see the notes after them.", "values": {"sites": {"Hf": {"Vzz_1e21_V_per_m2": -4.22, "asymmetry": 0.0, "isotope": "177Hf", "quadrupole_coupling_size_MHz": 343, "highest_NQR_line_MHz": 73.6}, "Rh": {"Vzz_1e21_V_per_m2": -2.37, "asymmetry": 0.0}, "Ir": {"Vzz_1e21_V_per_m2": -5.11, "asymmetry": 0.54, "Vzz_axis": "at right angles to c", "isotope": "191Ir", "quadrupole_coupling_size_MHz": 101, "highest_NQR_line_MHz": 52.7}}}, "structure": {"cell": {"a": 3.925, "c": 3.95}, "sites": [["Hf", "1a", 0, 0, 0], ["Rh", "1c", 0.5, 0.5, 0], ["Ir", "2e", 0, 0.5, 0.5]], "relaxed_in": "r²SCAN", "starting_structure": "a calculated one from the Alexandria database"}, "ground_state": {"method": "r²SCAN", "program": "dft", "energy_above_hull_meV_per_atom": 0, "magnetic_order": "none"}, "notes_on_the_results": {"notes": ["By Löwdin's projections in the DFT code, Ir's d orbitals hold 7.92 electrons, and dxy + dx²−y² − (dxz + dyz)/2 − dz² is +0.08, with z along the axis of Vzz. These counts move charge from anions to cations, so they compare only between sites with like neighbours, and to about 0.03 electron. A positive imbalance makes Vzz more positive, but uneven p orbitals, which aren't counted, often outweigh it.", "The gradient at Ir is less sure than the known error says.", "At Hf and Rh, a coarser mesh of k-points may change the gradient by up to a quarter, or by 0.04 × 10²¹ V/m² where it is small."]}, "run_times": {"this_property": ["r²SCAN single point with electric field gradients (4 atoms, 16,000 k-points): 99 s on 4 vCPUs (Intel Xeon).", "r²SCAN single point with electric field gradients on a coarser k-mesh as a check (4 atoms, 6,300 k-points): 44 s on 4 vCPUs (Intel Xeon).", "r²SCAN single point (4 atoms, 3,528 k-points): 25 s on 4 vCPUs (AMD EPYC).", "Together these used 11 vCPU-minutes."]}}